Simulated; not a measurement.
{"formula": "Y2Au4Ga5", "space_group": "Fmmm", "property": "Mössbauer parameters", "of": {"nucleus": "197Au"}, "method": {"name": "r²SCAN", "program": "dft", "known_error": "Those of linear gold(I) were 11 to 38% too small, and those of square-planar gold(III) up to 1.9 mm/s off, most of all where the measured one is near zero."}, "notes": ["Spin–orbit coupling is left out, which can move the gradients at and beside Au. In our tests it moved some heavy elements' by next to nothing, and Bi's in Bi₂Se₃ by over half.", "The line was fitted to shifts from −1.47 to +2.45 mm/s, so one outside that range may be further off."], "values": {"sites": {"Au": {"isomer_shift_mm_per_s": null, "quadrupole_splitting_mm_per_s": -0.91, "Vzz_1e21_V_per_m2": -8.23, "asymmetry": 0.54, "Vzz_axis": "towards a neighbouring Ga"}}}, "structure": {"cell": {"a": 5.338, "b": 9.036, "c": 17.902}, "sites": [["Y", "8i", 0, 0, 0.3993], ["Au", "16m", 0, 0.1609, 0.1351], ["Ga", "4a", 0, 0, 0], ["Ga", "8e", 0.25, 0.25, 0], ["Ga", "8f", 0.25, 0.25, 0.25]], "relaxed_in": "r²SCAN", "starting_structure": "a calculated one from the Alexandria database"}, "ground_state": {"method": "r²SCAN", "program": "dft", "energy_above_hull_meV_per_atom": 95, "magnetic_order": "none"}, "notes_on_the_results": {"notes": ["The parameters are for atoms at rest. Velocities are for the γ ray of 77.3 keV. The splitting has the sign of eQVzz, for the ground level's tabulated quadrupole moment Q of +547 mb (Stone, IAEA, INDC(NDS)-0833, 2021).", "At Au the isomer shift comes out as +3.37 mm/s.", "By Löwdin's projections in the DFT code, Au's d orbitals hold 9.58 electrons, and dxy + dx²−y² − (dxz + dyz)/2 − dz² is +0.05, with z along the axis of Vzz. These counts move charge from anions to cations, so they compare only between sites with like neighbours, and to about 0.03 electron. A positive imbalance makes Vzz more positive, but uneven p orbitals, which aren't counted, often outweigh it.", "The isomer shift is against a source in Pt, from the density at the nucleus by a straight line that is fitted to the measured shifts of 12 sites. It misses those by nearly a fifth of their range, so the shift isn't given as a value."]}, "run_times": {"this_property": ["r²SCAN single point with electric field gradients (11 atoms, 864 k-points): 92 s on 4 vCPUs (Intel Xeon).", "r²SCAN single point with electric field gradients on a coarser k-mesh as a check (11 atoms, 384 k-points): 47 s on 4 vCPUs (Intel Xeon).", "r²SCAN single point (11 atoms, 384 k-points): 36 s on 4 vCPUs (AMD EPYC).", "Together these used 12 vCPU-minutes."]}}